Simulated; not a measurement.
{"material": "amorphous As₄₂Te₅₈", "nominal_atomic_percent": {"As": 42.0, "Te": 58.0}, "how_its_cells_were_made": "A learned potential (a NEP) cooled 6 melts of about 100 atoms (starting temperature 1200 K) at 0.7 K/ps, under 0.3 GPa, and another, PET-MAD, annealed them. VASP, in r²SCAN+rVV10 without spin, then relaxed each glass's atoms and volume at 0 K. The melts were cooled under a load, which was chosen to bring six trial glasses near their measured densities. So fast a quench leaves more disorder than a real glass has, and the composition may really crystallise or unmix.", "cell": "Number 4 of 6. One cell's values scatter about the glass's.", "atoms_in_the_cell": {"As": 42, "Te": 58}, "structure": {"method": "A learned potential's quench, last relaxed in r²SCAN+rVV10 by our DFT code.", "cubic_cell_side_angstrom": 14.805, "positions_angstrom": {"As": [[4.9, 7.69, 9.98], [2.57, 14.15, 8.61], [0.37, 9.66, 14.47], [8.01, 11.62, 6.44], [3.01, 8.71, 11.18], [13.92, 9.92, 7.2], [7.8, 12.56, 8.8], [2.99, 10.79, 9.83], [3.86, 5.88, 8.62], [0.11, 0.67, 5.69], [5.54, 12.05, 6.33], [14.27, 6.51, 12.41], [14.2, 8.12, 5.52], [12.63, 12.39, 9.17], [4.43, 5.01, 1.87], [11.47, 3.08, 5.01], [7.19, 10.94, 0.09], [1.4, 12.01, 11.34], [4.45, 9.91, 12.86], [0.94, 11.47, 6.49], [13.25, 7.78, 14.3], [3.47, 4.7, 12.46], [2.98, 0.03, 11.0], [2.49, 9.93, 5.31], [7.35, 5.92, 2.35], [5.5, 9.04, 2.94], [13.8, 4.35, 13.67], [4.84, 11.81, 11.27], [5.97, 0.74, 7.47], [11.52, 9.06, 13.02], [8.42, 4.79, 0.43], [3.5, 1.34, 7.48], [8.55, 8.98, 0.68], [12.34, 5.4, 4.57], [5.51, 13.33, 8.48], [3.67, 10.25, 1.73], [0.21, 2.99, 6.56], [10.59, 4.99, 11.92], [11.44, 2.67, 0.86], [6.4, 7.75, 0.98], [9.31, 3.11, 2.05], [12.35, 3.29, 11.94]], "Te": [[7.03, 11.37, 2.68], [0.17, 1.77, 2.32], [3.57, 6.73, 3.74], [9.09, 7.97, 13.13], [4.46, 9.74, 7.05], [12.02, 14.05, 11.13], [10.61, 10.8, 9.93], [14.23, 14.43, 12.94], [8.94, 3.3, 5.7], [2.01, 4.47, 0.89], [0.48, 8.54, 9.03], [12.13, 6.83, 10.8], [11.15, 13.54, 7.25], [6.34, 13.99, 13.69], [3.26, 11.94, 3.72], [2.41, 6.61, 13.99], [7.82, 1.28, 0.87], [5.7, 5.9, 11.74], [7.68, 5.43, 8.87], [4.74, 2.01, 10.66], [11.22, 10.48, 0.57], [12.93, 6.3, 6.95], [8.97, 12.69, 14.07], [9.29, 14.78, 8.9], [9.52, 6.94, 3.28], [7.79, 9.17, 7.15], [7.04, 0.57, 11.14], [9.43, 13.98, 2.15], [2.11, 6.96, 7.04], [5.93, 6.48, 5.36], [2.1, 4.75, 10.23], [9.6, 3.75, 9.82], [9.2, 0.2, 4.85], [14.72, 4.24, 4.2], [6.29, 3.48, 14.37], [5.27, 2.92, 3.26], [2.68, 0.53, 5.1], [13.68, 11.79, 0.3], [10.45, 8.87, 7.96], [2.54, 11.52, 13.74], [12.22, 5.54, 0.6], [12.52, 2.79, 7.39], [14.21, 10.33, 11.28], [6.41, 0.03, 4.93], [12.33, 8.84, 3.78], [3.59, 0.9, 0.1], [1.26, 14.37, 0.76], [1.5, 8.77, 1.94], [0.1, 0.13, 8.3], [12.36, 0.55, 2.16], [8.95, 6.02, 6.32], [12.08, 11.46, 4.63], [5.03, 13.76, 1.57], [5.05, 3.91, 5.82], [14.75, 12.09, 4.09], [0.99, 1.6, 11.74], [7.16, 10.78, 10.68], [10.63, 1.83, 13.33]]}}, "density": {"method": "The volume that VASP's r²SCAN+rVV10 gave after the learned potential's quench.", "known_error": "It was about 4% under the measured density in 32 chalcogenide glasses and films.", "g_per_cm3": 5.4}, "thermal_conductivity": {"method": "Calculated by the harmonic theory of Allen and Feldman, in r²SCAN+rVV10 without spin, by our plane-wave PAW DFT code. That relaxed the cell's atoms again at its volume, to 0.003 eV/Å, and found its force constants by perturbation theory, at 300 eV and Γ. They were interpolated to 4×4×4 wavevectors. The long-ranged forces of the Born charges are left out in this cell, where the filled and empty levels at that k-point, which may be a defect's, lie within 0.5 eV, and the levels there are smeared by 0.05 eV. A mode's diffusivity sums its couplings to the others by the heat flux, and we gave that sum's delta function a Gaussian's standard deviation of 0.3 meV, which is four spacings of the lower half of the modes. The modes have Bose–Einstein statistics, and the structure is frozen at every temperature. Anharmonicity, the long free paths of sound waves, any electrons' heat and a film's interfaces are left out.", "known_error": "It usually reads low, and it failed its check on changes. For about 35 chalcogenide glasses and films at room temperature, it gave a median of about 0.75 of the measured value, and 0.6 to 1.15 for eight in ten. Most bulk selenides read about 0.7, as did Ge₂Sb₂Te₅, the best-measured film, while one laboratory's films and two Te-rich glasses mostly read high. It followed the changes among bulk Ge–Ga–Se glasses, but among like tellurides it did worse than assuming none. Other temperatures are unchecked, and many such glasses soften or crystallise below 600 K.", "cautions": ["Some of these results are doubtful; see the notes after them."], "at_300_k_w_per_m_k": 0.132, "along_x_y_and_z_at_300_k_w_per_m_k": [0.143, 0.139, 0.115], "by_temperature_w_per_m_k": {"100 K": 0.125, "150 K": 0.129, "200 K": 0.131, "250 K": 0.132, "300 K": 0.132, "400 K": 0.133, "500 K": 0.133, "600 K": 0.133}, "notes_on_the_results": {"cautions": ["In this cell, some interpolated modes away from Γ are imaginary, and are left out."]}}, "run_times": ["r²SCAN+rVV10 relaxation, perturbation theory and Allen–Feldman sums in our DFT code (100 atoms): 3,024 s on 16 vCPUs (AMD EPYC)."]}